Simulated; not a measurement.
{"formula": "BaZrO3", "space_group": "I4/mcm", "property": "core-level shift in X-ray photoemission", "of": {"line": "Ba 3d", "reference": "barium, in space group 229"}, "method": {"name": "r²SCAN without spin–orbit coupling, with a core electron taken out of one atom in a supercell of 40 atoms, and the valence electrons relaxed (ΔSCF). Our own script subtracts the reference crystal's result", "program": "VASP 6.6.1, with our DFT code and pydefect 0.10.1 for a charged supercell's images", "known_error": "In our tests on 16 lines of oxides with a gap, 11 shifts were 0.4 to 1.5 eV above the measured ones, by 1.1 on average, and the others, which were Ti's and those of the narrow-gap Bi₂O₂Se, were up to 0.8 below them."}, "notes": ["The hole leaves the supercell charged. The screening part includes a correction of +0.54 eV for its periodic images, with the electrons' permittivity of 4.5 that our DFT code gives in r²SCAN.", "Counted from the valence band's top, as the known error's measurements of such crystals are too, a shift tells as much of that top as of the atom's charge. Counted from the Fermi level, as most spectra are, the line would lie higher by up to that top's real distance from the conduction band. The top is r²SCAN's, whose error differs between kinds of state, so a small shift between two crystals with unlike tops may be the functional's.", "A positive shift is a higher binding energy than the reference's. The initial-state part is from the level's depth in the ground state, and the screening part is positive where the hole is screened less well than in the reference. Satellites, vibrations and surfaces are left out.", "The level's depth is from the crystal's own cell, and the screening part from two runs of the supercell with the same settings, with the hole and without. There the hole's atom is a species of its own, and the others may have softer PAW files.", "The reference was calculated at its measured structure.", "The remaining notes are on the crystal's structure and ground state.", "The gap in r²SCAN is typically 20 to 30% too narrow, by our tests."], "structure": {"cell": {"a": 5.945, "c": 8.412}, "sites": [["Ba", "4b", 0, 0.5, 0.25], ["Zr", "4c", 0, 0, 0], ["O", "4a", 0, 0, 0.25], ["O", "8h", 0.2428, 0.7428, 0]], "relaxed_in": "r²SCAN", "starting_structure": "a calculated one from the Materials Project"}, "values": {"binding_energy_from_the_valence_band_top_eV": 778.11, "binding_energy_shift_eV": -2.39, "initial_state_part_eV": -4.21, "screening_part_eV": 1.82, "counted_from": "the valence band's top", "reference_counted_from": "the Fermi level"}, "ground_state": {"method": "r²SCAN", "program": "our DFT code", "energy_above_hull_meV_per_atom": 0, "magnetic_order": "none"}, "run_times": {"this_property": ["Our DFT code, r²SCAN DFPT permittivity and Born charges with their ground state (10 atoms, 75 k-points, 144-point k-mesh for the field's response in a reduced basis): 3.9 min on 4 vCPUs (Intel Xeon).", "pydefect, image-charge correction: 2 s on 4 vCPUs (AMD EPYC).", "Its runs, timed or not, include those on its reference."]}}